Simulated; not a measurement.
{"material": "Fm-3m Co(100) on Pbam Ti₉Se₂(010)", "family": "joints between two conductors", "design": {"substrate": "Ti9Se2", "film": "Co Fm-3m", "fit": 1}, "method": "One abrupt interface between two stoichiometric slabs in vacuum, at 0 K, with the film strained to the substrate. Indices are on the axes of each space group's standard setting. Each crystal was relaxed beforehand in r²SCAN+rVV10 in VASP. The learned potential PET-MAD ranked its faces and endings, and with D3 chose the arrangement, and but for magnetic metals and some other magnets set the film's thinning and inner displacements and each slab's far face, which DFT holds as they are. r²SCAN+rVV10 in our DFT code (PAW, 480 eV, dipole correction) relaxed up to 6 Å on each side of the interface, and the same atoms of each slab alone, for up to three pairs of endings. The values are those of the pair with the highest work of separation less the cost of its two cuts, which is the potential's less what the bare slabs gain in DFT. Ti₉Se₂, which isn't taken to be a magnet, has no spin as a bare slab in those relaxations. Where that lowers it, the joined cell is also started from the lowest slab's spins, in both directions. Each cell's lowest state counts, and those single points give the energies and the levels.", "check_against_measurements": {"summary": "The works were compared with published values for 30 pairs. The 6 pairs of solid elements, whose values rest on estimated surface energies, were 0.27 J/m² off (root mean square), but the 24 of a metal on a carbide, nitride or boride, mostly measured as liquid drops and then raised by 28% (the median by which the solid metals' calculated surface energies exceed their liquids' measured surface tensions), were 1.3 J/m² too high on average, and their differences hardly beat predicting none (1.15 against 1.26 J/m²). The work functions of 41 faces, nearly all of elements, were 0.31 eV off, and 0.11 eV too low on average. Works between other compounds, and the distance, are unchecked. About a fifth of the library was added after this comparison: most of its magnets, ordered alloys and semimetals, every crystal of over 24 atoms, and those with Pr, Nd or a noble gas.", "properties": {"work of separation": {"bar": "missed, with an error in a change of 1.18 J/m², against a bar of 0.45 and 1.44 for predicting no change", "least_change_taken_as_resolved": "1.45 J/m²"}, "contact potential": {"bar": "missed, with an error in a change of 0.41 eV, against a bar of 0.30 and 0.82 for predicting no change", "least_change_taken_as_resolved": "0.45 eV"}}}, "warnings": ["Nothing tests how far the two crystals would react in time, or whether this interface could be grown. Other faces, endings or oxygen contents can give very different values."], "caution": "Some of these results are doubtful; see the notes after them.", "substrate": {"formula": "Ti9Se2", "space_group": "Pbam", "lattice_lengths_A": [6.796, 15.381, 3.469], "face": "(010)", "cells_in_the_ending": 1, "outer_planes_before_relaxing": "TiSe, Ti at 1.1 Å, Ti at 2.0 Å, Ti at 2.4 Å", "on_the_relaxed_bare_face": "each element's outermost atom lies at a depth of 0.0 Å for Se and 0.3 Å for Ti", "bare_work_function_eV": null}, "film": {"formula": "Co", "space_group": "Fm-3m", "lattice_lengths_A": [3.502, 3.502, 3.502], "face": "(100)", "cells_in_the_ending": 1, "outer_planes_before_relaxing": "Co, Co at 1.8 Å", "note": "The lattice lengths are the unstrained crystal's, and the bare levels the strained film's.", "bare_work_function_eV": 4.5}, "fit": "4 cells of Co(100) on 1 of Ti₉Se₂(010), with [001] along [001], in 23.6 Å² and 50 atoms; the film is strained by −0.9% and −3.0% in the plane and +2.2% along its normal", "values": {"work_of_separation_J_per_m2": 2.83, "shortest_distance_across_A": 2.42, "contact_potential_eV": null}, "standard_errors": {}, "definitions": {"work_of_separation_J_per_m2": "The energy to part the interface into two relaxed slabs, with the film still strained.", "shortest_distance_across_A": "The shortest distance between an atom of the substrate and one of the film.", "contact_potential_eV": "The film's work function less the substrate's, on the bare faces that join."}, "search": ["the learned potential PET-MAD, with D3's dispersion, relaxed 32 placings, and has a work of separation of 4.34 J/m² for this one", "Ti₉Se₂ ends, before relaxing and in one cell of its face, in TiSe, Ti at 1.1 Å, Ti at 2.0 Å, Ti at 2.4 Å", "the potential has no spin, and was given Ni in place of Co", "in the search, ferromagnetic Co kept its bulk's structure throughout"], "other_endings": [], "bonding": "shortest distance across 2.42 Å (Co–Se, the film's atom first); contacts within 1.17 times their covalent radii and 0.7 Å of both atoms' shortest: Co–Se 17.0 per nm² at 2.42–2.86 Å, Co–Ti 33.9 per nm² at 2.60–2.98 Å", "structure": {"cell_A": [[3.469, 0.0, 0.0], [0.0, 6.796, 0.0], [0.0, 0.0, 40.32]], "symbols": "Ti Se Ti Ti Ti Ti Ti Ti Ti Se Ti Ti Se Ti Ti Ti Ti Ti Ti Ti Se Ti Co Co Co Co Co Co Co Co Co Co Co Co Co Co Co Co Co Co Co Co Co Co Co Co Co Co Co Co", "substrate_atoms": 22, "positions_from_the_learned_potential_A": [[3.46, 1.94, 7.33], [1.73, 6.76, 7.14], [1.73, 4.1, 8.02], [3.47, 6.1, 8.95], [1.73, 1.54, 9.36], [0.0, 3.45, 10.02], [1.73, 5.3, 10.99], [0.0, 0.72, 11.36], [1.73, 2.74, 12.25], [1.73, 0.12, 13.14], [0.0, 4.89, 13.33], [0.0, 1.49, 14.58], [1.73, 3.52, 14.77], [1.73, 6.14, 15.65], [3.47, 4.11, 16.52], [1.74, 1.88, 16.89], [0.0, 0.14, 18.1], [1.74, 5.01, 18.39], [0.01, 2.73, 18.89], [1.74, 0.84, 20.4], [1.74, 3.49, 20.6], [0.01, 5.45, 20.63], [0.0, 3.87, 33.18], [1.74, 3.87, 31.39], [0.0, 3.87, 29.6], [1.74, 3.87, 27.81], [0.0, 3.87, 26.03], [1.74, 3.87, 24.24], [0.0, 3.87, 22.45], [0.0, 0.48, 33.18], [1.74, 0.48, 31.39], [0.0, 0.48, 29.6], [1.74, 0.48, 27.81], [0.0, 0.48, 26.03], [1.74, 0.48, 24.24], [0.0, 0.48, 22.45], [1.74, 5.57, 33.18], [0.0, 5.57, 31.39], [1.74, 5.57, 29.6], [0.0, 5.57, 27.81], [1.74, 5.57, 26.03], [0.0, 5.57, 24.24], [1.74, 5.57, 22.45], [1.74, 2.18, 33.18], [0.0, 2.18, 31.39], [1.74, 2.18, 29.6], [0.0, 2.18, 27.81], [1.74, 2.18, 26.03], [0.0, 2.18, 24.24], [1.74, 2.18, 22.45]], "relaxed_positions_A": [[3.46, 1.94, 7.33], [1.73, 6.76, 7.14], [1.73, 4.1, 8.02], [3.47, 6.1, 8.95], [1.73, 1.54, 9.36], [0.0, 3.45, 10.02], [1.73, 5.3, 10.99], [0.0, 0.72, 11.36], [1.73, 2.74, 12.25], [1.73, 0.12, 13.14], [0.0, 4.89, 13.33], [0.0, 1.49, 14.58], [1.73, 3.52, 14.77], [1.73, 6.14, 15.65], [3.47, 4.13, 16.54], [1.73, 1.87, 16.9], [0.0, 0.18, 18.01], [1.73, 5.06, 18.34], [0.0, 2.74, 18.87], [1.74, 0.87, 20.33], [1.74, 3.52, 20.62], [0.0, 5.48, 20.57], [0.0, 3.87, 33.25], [1.74, 3.87, 31.46], [0.0, 3.87, 29.67], [1.74, 3.87, 27.88], [0.0, 3.87, 26.1], [1.74, 3.89, 24.34], [0.0, 3.86, 22.6], [0.0, 0.47, 33.25], [1.74, 0.47, 31.46], [0.0, 0.47, 29.67], [1.74, 0.47, 27.88], [0.0, 0.47, 26.1], [1.74, 0.47, 24.32], [0.0, 0.49, 22.49], [1.74, 5.57, 33.25], [0.0, 5.57, 31.46], [1.74, 5.57, 29.67], [0.0, 5.57, 27.88], [1.74, 5.57, 26.09], [0.0, 5.57, 24.28], [1.74, 5.65, 22.53], [1.74, 2.17, 33.25], [0.0, 2.17, 31.46], [1.74, 2.17, 29.67], [0.0, 2.17, 27.88], [1.74, 2.17, 26.1], [0.0, 2.15, 24.32], [1.74, 2.14, 22.6]], "largest_force_eV_per_A": 0.069}, "spins_of_the_non_magnet": ["from the spins that it had in the joined cell, Ti₉Se₂'s bare slab keeps up to 1.2 µB on Ti, by Hirshfeld's partition, and 0.5 µB in all, and lies 0.34 J/m² below its state with no spin", "from that slab's spins, the joined cell gains next to nothing"], "notes_on_the_results": {"warnings": ["The atoms weren't relaxed again with those spins, and only a few collinear starts were tried. r²SCAN often favours magnetism too much, and the real crystal may have none.", "These values can't be compared with those of a calculation that gives Ti₉Se₂ no spin.", "The comparison with measurements was made on an earlier build than these single points, and wasn't repeated on theirs."], "why_null": "Values of bare_work_function_eV and contact_potential_eV that aren't known to be sound are left out."}, "run_times": ["structure search with the learned potential PET-MAD and D3 (50 atoms): 114 s on 16 vCPUs (AMD EPYC).", "r²SCAN+rVV10 relaxation of a slab in our DFT code, 3 runs (22 to 50 atoms): 122 to 1,355 s each on 16 vCPUs (AMD EPYC, Intel Xeon).", "r²SCAN+rVV10 single point of a slab in our DFT code, 3 runs (22 to 50 atoms): 37 to 574 s each on 16 vCPUs (AMD EPYC, Intel Xeon).", "r²SCAN+rVV10 single point of a slab in our DFT code (22 atoms): 148 s on 8 vCPUs (Intel Xeon).", "r²SCAN+rVV10 single point of a slab, with spin, in our DFT code, 3 runs (22 to 28 atoms): 48 to 467 s each on 8 vCPUs (AMD EPYC, Intel Xeon).", "r²SCAN+rVV10 single point of a slab, with spin, in our DFT code, 3 runs (50 atoms): 378 to 1,328 s each on 16 vCPUs (AMD EPYC, Intel Xeon)."]}